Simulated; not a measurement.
{"formula": "InGaHfF6", "space_group": "C2", "property": "dielectric response", "method": {"name": "r²SCAN perturbation theory, at 0 K", "program": "dft"}, "notes": ["The indices and the reflectance, at normal incidence, hold well below the gap and above the vibrations, and the polarisability is by Clausius and Mossotti's relation. A single permittivity is a mean over directions, and the single index and the reflectance follow from the mean electronic permittivity. The principal indices are listed lowest first, and the birefringence is their spread.", "Tensors have x along a and y in the plane of a and b, and a Born tensor is that of the atom at its site's listed position, with a row for each direction of the field. An element's sites are numbered in the structure's order.", "The listed frequencies are harmonic, at Γ and transverse, with each degenerate set given once, and a negative one is imaginary. Stability away from Γ wasn't calculated.", "The values leave out spin–orbit coupling.", "The remaining notes are on the crystal's structure and ground state.", "The gap of a halide in r²SCAN is typically 25 to 35% too narrow, by our tests."], "caution": "Some of these results are doubtful; see the notes after them.", "structure": {"cell": {"a": 6.009, "b": 11.808, "c": 5.027, "beta": 87.19}, "sites": [["In", "2a", 0, 0, 0], ["Ga", "2b", 0, 0.348, 0.5], ["Hf", "2b", 0, 0.6941, 0.5], ["F", "4c", 0.1229, 0.5785, 0.2514], ["F", "4c", 0.1261, 0.8201, 0.2625], ["F", "4c", 0.2034, 0.2063, 0.3262]], "relaxed_in": "r²SCAN", "starting_structure": "a calculated one from the Alexandria database"}, "values": {"static_permittivity": null, "electronic_permittivity": 2.75, "ionic_permittivity": null, "refractive_index": 1.66, "principal_refractive_indices": [1.619, 1.659, 1.693], "birefringence": 0.074, "reflectance_below_the_gap": 0.061, "electronic_polarisability_Å3_per_formula_unit": 15.7, "static_permittivity_tensor": null, "electronic_permittivity_tensor": [[2.84, 0, -0.07], [0, 2.75, 0], [-0.07, 0, 2.65]], "born_charges_e": [{"site": "In", "mean": 1.76, "tensor": [[1.74, 0, -0.23], [0, 2.06, 0], [-0.26, 0, 1.47]]}, {"site": "Ga", "mean": 1.67, "tensor": [[2.1, 0, -0.05], [0, 2.04, 0], [0.03, 0, 0.89]]}, {"site": "Hf", "mean": 4.82, "tensor": [[5.14, 0, -0.26], [0, 5.12, 0], [-0.39, 0, 4.21]]}, {"site": "F1", "mean": -1.36, "tensor": [[-1.27, 0.49, 0.62], [0.55, -1.58, -0.65], [0.64, -0.56, -1.23]]}, {"site": "F2", "mean": -1.4, "tensor": [[-1.29, -0.25, -0.11], [-0.18, -1.69, 0.77], [-0.17, 0.82, -1.22]]}, {"site": "F3", "mean": -1.36, "tensor": [[-1.92, 0.52, -0.25], [0.43, -1.33, -0.34], [-0.16, -0.42, -0.84]]}], "infrared_active_frequencies_cm-1": [-57, 36, 39, 41, 55, 62, 72, 97, 111, 127, 135, 173, 176, 189, 204, 206, 217, 267, 401, 424, 429, 470, 484, 583], "permittivity_that_each_adds": null, "other_optical_frequencies_cm-1": [], "highest_polar_longitudinal_frequency_cm-1": 586}, "ground_state": {"method": "r²SCAN", "program": "dft", "energy_above_hull_meV_per_atom": 167, "magnetic_order": "none"}, "notes_on_the_results": {"notes": ["The static permittivity is too unsure to count as a result. A vibration at Γ is imaginary, at 57i cm⁻¹, so in r²SCAN the crystal would distort, unless zero-point motion or heat holds it. The ions' response holds only at a minimum. Moving the atoms along the vibration at 57i cm⁻¹ would lower the space group to P1. From the electrons and the real vibrations alone, the static permittivity would be 29.2 along b, and from 11.3 to 50.4 in the plane of a and c, with a mean of 30.3. That leaves out a polar vibration that came out imaginary or at zero, so a real crystal's value may be far higher for a field along that vibration's dipole.", "The lowest optical vibration's kinetic energy is 83% F and 13% Ga, and the highest one's 99% F.", "By site, the lowest vibration's kinetic energy is 29% F2, 27% F3, 26% F1 and 13% Ga.", "The remaining notes are on the crystal's structure and ground state.", "The crystal's relaxation moved far from the starting structure."], "on_the_method": {"known_error": "In our tests against measurements, in r²SCAN, electronic permittivities under 5, in transition metals' compounds, were typically 10% off (4 crystals)."}}, "run_times": {"this_property": ["r²SCAN DFPT Γ-point phonons, permittivity and Born charges with their ground state (9 atoms, 48 k-points, further k-points of its own for the field's response): 13 s on 16 vCPUs (AMD EPYC)."]}}